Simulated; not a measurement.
{"step": "MoP(PF3)3* → Mo(PF3)3* + P*", "face": "β-Mo₂N(001)", "about": "Part of a network of reactions for the thermal atomic layer deposition of Mo2N on itself. The slab was cut from the crystal at rev-vdW-DF2's lattice (a = 4.244, c = 7.987 Å), and is 10.3 Å thick, with its lowest 67% of atoms held and Mo and N outermost. In rev-vdW-DF2 it had the lowest surface energy of 12 endings with the film's own formula, of 8 low-index faces that aren't polar, each in its smallest cell. In rev-vdW-DF2's tests of this slab with Cl, CO and an adatom, a finer k-mesh than the energies' moved an energy of adsorption by up to 0.03 eV (1.3%), a wider cell (where the site was the same) by 0.01 eV (0.4%), and more held layers by 0.01 eV (0.6%), where the percentages are of those energies' mean size. In rev-vdW-DF2 3.5% of the bulk crystal's phonon modes are imaginary, down to 125i cm⁻¹, so it may distort, though this slab didn't. By that functional's static energies this ending would take up more N wherever the film is stable, so a lone fragment here binds to a face that would probably be partly covered. Vibrations are taken on a rigid slab, so by the reduced mass the stretch of a bond to one of its N, other than H's, can be a quarter or more too low. The film is taken to be this form of the crystal, though it may grow in another, or be amorphous.", "method": "Plane-wave PAW DFT in our DFT code. rev-vdW-DF2 made the structures and vibrations, from starts that learned potentials proposed, and r²SCAN+rVV10, optB88-vdW and RPBE are single points on those structures. optB88-vdW is close kin to rev-vdW-DF2, so their agreement shows little, and RPBE has no dispersion, so it binds large fragments too weakly. A star marks what is adsorbed. Each fragment is alone in its cell on a clean face, where a film that grows is crowded and rough. Energies are electronic, with no zero-point energy unless they say so. The slab is Mo108N54, with its lowest 108 atoms held, in a cell of 1.62 nm² by 27.5 Å, with a dipole correction. Its k-mesh is 2×2 shifted for structures and 2×2 shifted for energies, which are extrapolated from a Gaussian smearing of 0.2 eV. Each energy had a search for lower electronic states. rev-vdW-DF2's also tested for a magnet, and the other methods have spin only where it found one. Wavenumbers are with the slab held still, so by the reduced mass the stretch of a bond to one of its atoms is too low, by up to about half where that atom is much the lighter. Reactants and products are each at their lowest found, and apart, from runs that aren't among those timed here. Atoms count as bonded within 1.22 times the sum of their covalent radii plus 0.1 Å, and hollows of different stacking aren't told apart.", "search": "The learned potential PET-MAD began 18 scans and 40 guesses with the bonds half made, and refined the lowest, which it also tried at 24 other places. Another learned potential climbed from 32 copies of the lowest tops. DFT tried 2 of the lowest paths, and a lower one may exist. Moves between sites and conformers are taken to be faster than the step. One calculator jumped between all these structures, which is the likely cause of any warning on its trajectory's energy.", "known_errors": ["Against 15 barriers of small molecules on Ru, Rh, Ir and NiAl, derived from measurements (three are those of functionals that match molecular beams, one of them RPBE), the mean absolute error was 0.41 eV (46% of the mean size) in rev-vdW-DF2, 0.50 (55%) in r²SCAN+rVV10, 0.35 (39%) in optB88-vdW and 0.16 (18%) in RPBE. On average rev-vdW-DF2 put the 7 from the gas 0.56 eV (77%) too low, the 5 splittings on the surface 0.29 eV (31%) too low and the 3 recombinations 0.28 eV (22%) too high. In rev-vdW-DF2, 29 differences between them of over 0.2 eV (0.87 on average) were 58% off, and 86% had the right sign. So rev-vdW-DF2 missed our pass mark (0.2 eV and 25%, with differences under 50% off and 85% right in sign). RPBE met it. Trends between faces are barely tested. No measured case had a halogen, a precursor or a large ligand, or was on Mo or a silicide.", "In all 26 whole reactions that were checked against tabulated enthalpies (of metal halides, carbonyls and RuO₄), all four methods put the way from the gaseous precursor to the film too far uphill, by a mean 1.6 to 1.9 eV a molecule (47% to 57% of the mean size). Their spread doesn't show this error, and how it's shared among the steps is unknown.", "A random 162 steps were searched again on PET-MAD alone, about three times as hard and from another seed. In rev-vdW-DF2 its top was over 0.1 eV lower (about 14% of a typical barrier) in 24, and that much higher in 11. Only 10 of the lower ones were converged saddles that lead to the products, and those were at most 0.5 eV lower.", "As a test of the program alone, VASP made r²SCAN+rVV10 single points on the same structures for 1099 steps of smaller fragments without spin. Its barriers differed from our DFT code's by a mean 0.004 eV (0.6% of their mean size), and by at most 0.03."], "outcome": "In DFT a rough band between a minimum of the reactants and one of the products showed no saddle above both, so the top is the highest minimum on it.", "top_above_the_reactants_eV": {"rev-vdW-DF2": 0.2, "r²SCAN+rVV10": 0.14, "optB88-vdW": 0.18, "RPBE": 0.42, "range": "0.28 eV, 119% of their mean size (0.06 eV without RPBE)"}, "reaction_energy_eV": {"rev-vdW-DF2": 0.12, "r²SCAN+rVV10": 0.11, "optB88-vdW": 0.08, "RPBE": 0.1, "range": "0.04 eV, 39% of their mean size (0.04 eV without RPBE)", "signs": "agree"}, "rates": {"about": "By transition-state theory, at kT/h over the highest in free energy of the top and the two sides, with no tunnelling, diffusion or count of equivalent paths. Where two fragments meet, a constant is per site, and is to be multiplied by both coverages. The adsorbate's atoms vibrate harmonically on a rigid slab, with imaginary modes and those under 50 cm⁻¹ raised to that, which understates the entropy of what is loosely bound.", "°C": [200, 300, 400], "forward": {"rev-vdW-DF2_zero_point_change_to_the_top_eV": -0.01, "rev-vdW-DF2_prefactor_over_the_top_at_300_°C_per_s": "1.2e+12", "log10_rate_constant_per_s": {"rev-vdW-DF2": [9.9, 10.3, 10.7], "r²SCAN+rVV10": [10.6, 10.9, 11.2], "optB88-vdW": [10.2, 10.6, 10.8], "RPBE": [7.6, 8.4, 9.0], "range": [3.0, 2.5, 2.2], "range_without_RPBE": [0.7, 0.6, 0.5]}}, "backward": {"rev-vdW-DF2_zero_point_change_to_the_top_eV": 0.01, "rev-vdW-DF2_prefactor_over_the_top_at_300_°C_per_s": "1.1e+12", "log10_rate_constant_per_s": {"rev-vdW-DF2": [10.9, 11.2, 11.3], "r²SCAN+rVV10": [11.5, 11.7, 11.8], "optB88-vdW": [10.7, 11.0, 11.2], "RPBE": [8.4, 9.1, 9.6], "range": [3.1, 2.6, 2.2], "range_without_RPBE": [0.8, 0.7, 0.6]}}}, "in_rev-vdW-DF2": {"apart": {"MoP(PF3)3*": "Mo to 4 Mo and 1 N; P to 4 Mo", "Mo(PF3)3*": "Mo to 4 Mo and 1 N; P to 1 Mo; F to 1 Mo", "P*": "P to 4 Mo"}, "along_the_path": {"before": {"eV_against_the_top_on_the_structures_mesh": -0.21, "parting_Mo1–P14_Å": 2.65, "bonded": "Mo to 4 Mo and 1 N; P to 4 Mo"}, "top": {"eV_against_the_top_on_the_structures_mesh": 0.0, "parting_Mo1–P14_Å": 3.84, "bonded": "Mo to 3 Mo and 1 N; F to 1 Mo (×2); P to 1 Mo (×2); P to 4 Mo"}, "after": {"eV_against_the_top_on_the_structures_mesh": 0.0, "parting_Mo1–P14_Å": 3.84, "bonded": "Mo to 3 Mo and 1 N; F to 1 Mo (×2); P to 1 Mo (×2); P to 4 Mo"}}, "at_the_top": {"bonds_to_the_slab_Å": {"Mo1–N(s)": [2.11], "Mo1–Mo(s)": [2.76, 2.77, 3.46], "F2–Mo(s)": [2.46], "P3–Mo(s)": [3.03], "F10–Mo(s)": [2.35], "P11–Mo(s)": [3.11], "P14–Mo(s)": [2.48, 2.49, 2.5, 2.53]}, "own_bonds_Å": {"Mo1–P3": 2.28, "F2–P3": 1.68, "P3–F4": 1.6, "P3–F5": 1.59, "Mo1–P7": 2.35, "F6–P7": 1.58, "P7–F8": 1.58, "P7–F9": 1.58, "Mo1–P11": 2.26, "F10–P11": 1.71, "P11–F12": 1.61, "P11–F13": 1.59}, "bader_charge_e": -1.19, "bader_charges_e": {"Mo1": 0.58, "F2": -0.8, "P3": 1.96, "F4": -0.81, "F5": -0.79, "F6": -0.79, "P7": 2.22, "F8": -0.8, "F9": -0.8, "F10": -0.8, "P11": 1.93, "F12": -0.81, "F13": -0.78, "P14": -0.69}, "work_function_eV": {"clean": 4.16, "with_it": 5.05}, "d_band_centre_of_the_bonded_atoms_when_clean_eV": -0.31, "largest_move_of_a_slab_atom_Å": 0.14, "wavenumbers_cm-1": "24 38 41 43 58 82 97 102 111 122 138 143 180 184 198 207 212 223 225 265 267 291 294 319 325 332 357 358 379 389 479 483 493 508 553 734 760 773 785 805 813 847", "structure_Å": "Mo1 0.00 0.00 1.82; F2 3.23 -1.15 2.08; P3 2.11 -0.05 2.67; F4 3.13 1.18 2.77; F5 2.38 -0.53 4.16; F6 -0.34 0.28 5.23; P7 -0.84 0.85 3.84; F8 -2.39 0.75 4.14; F9 -0.64 2.38 4.17; F10 1.11 -3.24 2.04; P11 -0.04 -2.12 2.61; F12 -1.27 -3.15 2.56; F13 0.34 -2.48 4.11; P14 -2.65 2.71 1.22; Mo(s) -0.59 -1.55 -0.40; N(s) -0.53 0.58 -0.13; Mo(s) 1.70 0.65 -0.25; Mo(s) -2.73 0.67 -0.20; Mo(s) 3.68 -1.51 -0.31; Mo(s) 1.54 -3.61 -0.24; Mo(s) -4.71 2.73 -0.26; Mo(s) -0.62 2.72 -0.24; Mo(s) -2.64 4.74 -0.23"}}, "notes": ["Whatever has over nine atoms other than H is in a wider cell than the rest. Each energy is taken against its own cell's clean slab."], "doubts": ["Some of these results are doubtful; see the notes after them."], "notes_on_the_results": {"doubts": ["The top had the program's warning on its electronic state: density in vacuum."]}, "run_times": ["a search for a fragment's poses with the learned potential PET-MAD (176 atoms): 2,271 s on 16 vCPUs (AMD EPYC).", "a search for a step's saddles with the learned potential PET-MAD (176 atoms): 4,273 s on 16 vCPUs (Intel Xeon).", "rev-vdW-DF2 search for a saddle and its ends in our DFT code, with the learned potential PET-MAD choosing the steps, 2 runs (176 atoms): 2,397 to 22,532 s each on 16 vCPUs (AMD EPYC, Intel Xeon).", "rev-vdW-DF2 relaxation of a slab in our DFT code (162 atoms): 446 s on 16 vCPUs (Intel Xeon).", "rev-vdW-DF2 single point on a slab in our DFT code, with a search for lower electronic states, 3 runs (162 to 176 atoms): 73 to 1,080 s each on 16 vCPUs (AMD EPYC, Intel Xeon).", "r²SCAN+rVV10 single point on a slab in our DFT code, with a search for lower electronic states, 2 runs (162 to 176 atoms): 229 to 392 s each on 16 vCPUs (AMD EPYC, Intel Xeon).", "optB88-vdW single point on a slab in our DFT code, with a search for lower electronic states, 2 runs (162 to 176 atoms): 88 to 108 s each on 16 vCPUs (AMD EPYC, Intel Xeon).", "RPBE single point on a slab in our DFT code, with a search for lower electronic states, 2 runs (162 to 176 atoms): 68 to 155 s each on 16 vCPUs (AMD EPYC, Intel Xeon).", "searches for saddles and their ends with a learned potential, and not DFT (176 atoms): 32 s on one shared H100.", "rev-vdW-DF2 force constants of an adsorbate by finite differences in our DFT code, 3 runs (176 atoms): 1,101 to 4,426 s each on 16 vCPUs (AMD EPYC, Intel Xeon)."]}